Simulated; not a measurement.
{"formula": "VMn6Ga3", "space_group": "P2_1/m", "property": "orbital make-up of the electronic states", "method": {"name": "r²SCAN, with Löwdin's projections of the states", "program": "our DFT code", "known_error": "In our tests on 61 crystals, our DFT code and VASP agreed within 0.05 eV on a centre and 1 point on a share nine times in ten, but another choice of orbitals often changes a share by 10 to 60% of itself, and typically moves a centre by 0.1 eV, or by 0.3 for an early metal's d and 0.7 for a metal's p."}, "notes": ["Our DFT code projects the states on free atoms' orbitals, made orthogonal by Löwdin's method, and our own script averages over energy, so counts and shares are approximate.", "A shell's centre is the mean energy of the middle 80% of its filled states, over all its element's atoms, and its marks are the means around their 10% and 90% points. Its count includes its share of the bonds, so a formally empty shell has one too.", "Energies are from the Fermi level, and states are counted down to −12 eV, or −17 for V 3d, Ga 4s and Ga 4p. A shell may have gaps between its marks, so its centre is a mean and needn't be a level. Weight in a distant band can pull a mark far out, and the centre too.", "Densities of states are of both spins, and are converged to about 5%, except beside narrow peaks and in dips. Those at the Fermi level are averaged over about 0.1 eV, so beside a steep edge they take in its tail.", "The rest of the states lies in shells that aren't named, such as most elements' outer s, or in no orbital, as between the atoms. Most metals' empty p shells aren't projected on, so their neighbours' counts and shares take in part of that weight.", "The remaining notes are on the crystal's structure and ground state.", "r²SCAN can give a metal moments that are too large, or that the real one lacks, and can choose the wrong order.", "r²SCAN's large moments on Mn made several metals' volumes over 5% too large in our tests."], "values": {"filled_shells": {"V 3d": {"electrons_per_atom": 3.9, "centre_eV": -2.04, "lower_mark_eV": -3.9, "upper_mark_eV": -0.9}, "Mn 3d": {"electrons_per_atom": 5.6, "centre_eV": -3.16, "lower_mark_eV": -4.5, "upper_mark_eV": -1.2}, "Ga 4s": {"electrons_per_atom": 1.3, "centre_eV": -7.25, "lower_mark_eV": -9.7, "upper_mark_eV": -2.6}, "Ga 4p": {"electrons_per_atom": 2.8, "centre_eV": -3.62, "lower_mark_eV": -7.4, "upper_mark_eV": -0.9}}, "states_at_the_fermi_level_per_eV_per_atom": 0.52, "mean_states_per_eV_per_atom_in_ranges_from_the_fermi_level": {"−1.5 to 0 eV": 0.54, "−0.3 to 0 eV": 0.56, "0 to 0.3 eV": 0.47, "0 to 1.5 eV": 0.89}, "shares_at_the_fermi_level_percent": {"Mn 3d": 68, "Ga 4p": 13, "V 3d": 5, "Ga 4s": 3, "the rest": 11}, "states_at_the_fermi_level_per_eV_per_atom_of_its_element": {"V 3d": 0.28, "Mn 3d": 0.59, "Ga 4s": 0.045, "Ga 4p": 0.23}}, "structure": {"cell": {"a": 7.355, "b": 4.419, "c": 9.349, "beta": 108.7}, "sites": [["V", "2e", 0.0496, 0.25, 0.4013], ["Mn", "2e", 0.1424, 0.25, 0.7005], ["Mn", "2e", 0.3456, 0.25, 0.3077], ["Mn", "2e", 0.5444, 0.25, 0.9093], ["Mn", "2e", 0.7554, 0.25, 0.5081], ["Mn", "2e", 0.849, 0.25, 0.8044], ["Mn", "2e", 0.9425, 0.25, 0.1105], ["Ga", "2e", 0.2344, 0.25, 0.0111], ["Ga", "2e", 0.4467, 0.25, 0.6043], ["Ga", "2e", 0.6533, 0.25, 0.2116]], "relaxed_in": "r²SCAN", "starting_structure": "a calculated one from the Alexandria database"}, "ground_state": {"method": "r²SCAN", "program": "our DFT code", "energy_above_hull_meV_per_atom": 47, "magnetic_order": "ferrimagnetic"}, "notes_on_the_results": {"notes": ["Within 1.5 eV of the Fermi level the density of states, per eV and atom and averaged over about 0.1 eV, is highest (1.44) at +1.30 eV. Within 1.5 eV of the Fermi level it is lowest (0.44) at −0.50 eV."]}, "run_times": {"this_property": ["Our DFT code, r²SCAN single point with density of states (20 atoms, 160 k-points, 1,200-point k-mesh for the density of states, spin-polarised): 8.6 min on 16 vCPUs (Intel Xeon)."]}}